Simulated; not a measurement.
{"formula": "YNiO3", "space_group": "Pnma", "property": "lattice thermal conductivity", "of": {"temperature_K": 300}, "method": {"name": "harmonic phonons by finite displacements in r²SCAN+U", "program": "Our DFT code for the forces and phonopy 4.13 for the interpolation, with our own scripts for the force constants and sums", "known_error": "In our tests of r²SCAN, 11 of 136 crystals with a measured structure had an imaginary mode, and in 7 crystals whose lowest mode was at 20i to 73i cm⁻¹, VASP's lay within 9 cm⁻¹ of it."}, "notes": ["The electrons are smeared by 0.15 eV, which weakens any anomaly that comes from the Fermi surface.", "r²SCAN can invent an imaginary mode in a magnetic metal: in our test it gave a stable ferromagnet (hcp Co) a large one, in two programs.", "The k-points can move a metal's low modes far: in our tests a denser mesh raised one by half in one metal, and made a large imaginary one real in another.", "The spectrum is that of this magnetic state, and weak moments that the real metal lacks could hide an instability.", "The remaining notes are on the crystal's structure and ground state.", "r²SCAN+U can choose the wrong magnetic order, or give one to a crystal that really has none."], "caution": "Some of these results are doubtful; see the notes after them.", "values": {"conductivity_W_per_m_K": null}, "structure": {"cell": {"a": 5.532, "b": 7.405, "c": 5.182}, "sites": [["Y", "4c", 0.0742, 0.25, 0.4807], ["Ni", "4a", 0, 0, 0], ["O", "4c", 0.4717, 0.25, 0.5997], ["O", "8d", 0.1953, 0.5501, 0.6966]], "relaxed_in": "r²SCAN+U (U = 2.4 eV on Ni)", "starting_structure": "a calculated one from the Materials Project"}, "ground_state": {"method": "r²SCAN+U", "program": "our DFT code", "energy_above_hull_meV_per_atom": 0, "magnetic_order": "ferromagnetic"}, "notes_on_the_results": {"notes": ["No conductivity was calculated, since the Boltzmann equation needs every phonon to be real.", "The imaginary modes weren't calculated again with more k-points, although too few can make one where the bands are steep.", "There are imaginary modes at 1 of the 8 wavevectors that were calculated. The lowest calculated mode is 236i cm⁻¹ at Γ. It has 100% of its kinetic energy on O. O moves furthest. So the crystal, as calculated, would distort at 0 K, unless zero-point motion prevents it. Heat can make such a structure stable, which harmonic phonons can't show.", "The remaining notes are on the crystal's structure and ground state.", "The crystal comes out as a metal with its U, which suits insulators: a U favours moments, and an order of charges or orbitals that would open a gap can be missed."]}, "run_times": {"this_property": ["Our DFT code, r²SCAN+U single point, 81 runs (spin-polarised): from 23 s (20 atoms, 192 k-points) to 2.9 min (40 atoms, 96 k-points) on 16 vCPUs (AMD EPYC), summing to 2.2 h.", "phonopy, phonon spectrum and thermal properties from given force constants (20 atoms): 2 s on 4 vCPUs (AMD EPYC).", "phonopy, phonon density of states from given force constants (20 atoms): 2 s on 4 vCPUs (AMD EPYC).", "Together these used 35 vCPU-hours."]}}